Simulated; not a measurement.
{"formula": "YHf2Ir2", "space_group": "I4/mmm", "property": "Bader charges", "method": {"name": "r²SCAN, with Bader's analysis of the density", "program": "our DFT code", "known_error": "In our tests on over 100 crystals, our DFT code's and VASP's mean charges of an element differed by 0.01 e in the median, and by about 0.3 e at most, in perchlorates, where our DFT code's match a calculation with all the electrons."}, "notes": ["A Bader charge is not an oxidation state: in a salt it's usually smaller, and in an alloy it also counts how the atoms share the space.", "Our own script averages the atoms' charges, and gives any maximum of the density on a bond between two like atoms of a non-metal or metalloid to those atoms.", "Electrons between the atoms, as in an electride, count as an atom's unless the density has a maximum there.", "The values leave out spin–orbit coupling."], "structure": {"cell": {"a": 4.448, "c": 10.943}, "sites": [["Y", "2a", 0, 0, 0], ["Hf", "4d", 0, 0.5, 0.25], ["Ir", "4e", 0, 0, 0.3845]], "relaxed_in": "r²SCAN", "starting_structure": "a calculated one from the Alexandria database"}, "values": {"mean_charges_e": {"Y": 1.76, "Hf": 1.45, "Ir": -2.33}, "mean_basin_volumes_Å3": {"Y": 17.0, "Hf": 15.1, "Ir": 30.6}}, "ground_state": {"method": "r²SCAN", "program": "our DFT code", "energy_above_hull_meV_per_atom": 38, "magnetic_order": "none"}, "run_times": {"this_property": ["Our DFT code, r²SCAN single point with Bader charges (5 atoms, 864 k-points): 16 s on 4 vCPUs (AMD EPYC)."]}}